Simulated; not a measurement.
{"formula": "C7H5BrN2", "space_group": "P2_1/c", "property": "Bader charges", "method": {"name": "r²SCAN+rVV10, with Bader's analysis of the density", "program": "our DFT code", "known_error": "In our tests on over 100 crystals, our DFT code's and VASP's mean charges of an element differed by 0.01 e in the median, and by about 0.3 e at most, in perchlorates, where our DFT code's match a calculation with all the electrons."}, "notes": ["Sites are numbered by element in the order of the structure's list, and are given only where an element's atoms differ by 0.05 e or more.", "A Bader charge is not an oxidation state: in a salt it's usually smaller, and in an alloy it also counts how the atoms share the space.", "Our own script averages the atoms' charges, and gives any maximum of the density on a bond between two like atoms of a non-metal or metalloid to those atoms.", "The remaining notes are on the crystal's structure and ground state.", "In a crystal of molecules, the gap in r²SCAN+rVV10 was typically 35 to 45% narrower than by G₀W₀ in our tests."], "structure": {"cell": {"a": 8.861, "b": 13.166, "c": 5.741, "beta": 103.55}, "sites": [["C", "4e", 0.0492, 0.0943, 0.296], ["C", "4e", 0.0538, 0.1435, 0.5188], ["C", "4e", 0.1028, 0.6558, 0.9645], ["C", "4e", 0.1931, 0.6136, 0.1686], ["C", "4e", 0.1996, 0.1627, 0.6669], ["C", "4e", 0.3101, 0.0888, 0.3553], ["C", "4e", 0.3264, 0.1341, 0.5802], ["H", "4e", 0.1389, 0.5314, 0.4622], ["H", "4e", 0.1434, 0.6902, 0.8197], ["H", "4e", 0.2135, 0.1965, 0.8425], ["H", "4e", 0.3177, 0.6063, 0.2219], ["H", "4e", 0.4114, 0.0677, 0.2908], ["N", "4e", 0.1025, 0.5778, 0.315], ["N", "4e", 0.1717, 0.0677, 0.213], ["Br", "4e", 0.4704, 0.655, 0.7261]], "relaxed_in": "r²SCAN+rVV10", "starting_structure": "a measured one from the Crystallography Open Database"}, "values": {"mean_charges_e": {"C": 0.27, "H": 0.18, "N": -1.34, "Br": -0.1}, "charges_of_unlike_sites_e": {"C1": 1.07, "C2": -0.01, "C3": -0.01, "C4": 0.38, "C5": 0.01, "C6": 0.6, "C7": -0.12, "H1": 0.52, "H2": 0.09, "H3": 0.1, "H4": 0.09, "H5": 0.07}, "mean_basin_volumes_Å3": {"C": 9.8, "H": 5.6, "N": 14.8, "Br": 35.9}}, "ground_state": {"method": "r²SCAN+rVV10", "program": "our DFT code", "energy_above_hull_meV_per_atom": 296, "magnetic_order": "none"}, "run_times": {"this_property": ["Our DFT code, r²SCAN+rVV10 single point with Bader charges (60 atoms, 72 k-points): 38 s on 16 vCPUs (Intel Xeon)."]}}